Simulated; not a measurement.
{"material": "amorphous In₆₂Zn₂₉Ge₉ oxide", "family": "amorphous oxide semiconductors", "design": {"base": "In", "second": "Ge", "second_percent": 9, "third": "Zn", "third_percent": 29, "fourth": null, "fourth_percent": 0}, "nominal_atomic_percent": {"Ge": 3.75, "In": 25.83, "O": 58.33, "Zn": 12.08}, "method": "One cell of this glass, which learned potentials quenched from the melt and DFT then relaxed. One cell's values scatter about the glass's. Springs kept the hot anions from pairing. So fast a quench leaves more disorder than a real glass has, and the composition may really crystallise or unmix. VASP then calculated the cells in r²SCAN+rVV10 at one k-point, without spin. A cell counts as relaxed if no force is over 0.15 eV/Å. A learned potential proposes how the ions follow a strain or a field, and directions in which it slides are pinned. That can leave one cell's modulus a fifth too high. The moduli are Voigt's averages, an upper bound. Neighbours are counted within 1.32 times the cation's usual distance to its three nearest anions, and their means are over the cations. The mean bond length averages each kind of bond's median. The formation energy is from the elements' crystals and molecules, whose runs had their own cutoff and k-meshes, with no correction. The electrons' responses are plain r²SCAN's. ε∞ is from our DFT code, by perturbation theory on a 3×3×3 mesh, with the cells as VASP had relaxed them. The ions' part of κ is VASP's, with Born charges from a finite field at one k-point. The spectrum is VASP's, of independent electrons on a 3×3×3 mesh, with the empty bands raised by HSE06's shift. Tauc's line is fitted where α is 30,000 to 200,000 per cm, and no gap is given where it ends well below the cells' lowest transitions. The index is at 633 nm, from our DFT code's ε∞, with that spectrum's dispersion.", "check_against_measurements": {"summary": "Against measurements on dense films and bulk glasses of oxides and oxynitrides, this method's mean error, and its root-mean-square error in a change, were: density 1% low and 5% (45 cases); Young's modulus 18% low and 21% (29 cases); index 1% high and 3% (34 cases); dielectric constant κ 3% low and 37% (76 cases); Tauc gap 13% low and 23% (31 cases, and 1 with no value). Over amorphous materials of all sorts, they were 1% high and 2% for 50 bond lengths, and 1% high and 13% for 53 coordination numbers. No formation energy or thermal conductivity was compared. Those cases had ε∞ from VASP's finite field at one k-point, so the index and κ with our DFT code's ε∞ haven't been compared with measurements.", "properties": {"density": {"bar": "met", "least_change_taken_as_resolved": "12%"}, "Young's modulus": {"bar": "missed, with an error in a change of 21% (23% among films), against a bar of 11% and 64% for predicting no change", "least_change_taken_as_resolved": "26%"}, "refractive index": {"bar": "missed, with an error in a change of 4.1% among films, against a bar of 3.5% and 19% for predicting no change", "least_change_taken_as_resolved": "7%"}, "dielectric constant κ": {"bar": "missed, with an error in a change of 37% (45% among films), against a bar of 15% and 90% for predicting no change", "least_change_taken_as_resolved": "57%"}, "mean bond length": {"bar": "missed, with an error in a change of 2.7% among films, against a bar of 2% and 22% for predicting no change", "least_change_taken_as_resolved": "4%"}, "mean coordination number": {"bar": "missed, with an error in a change of 13% (15% among films), against a bar of 10% and 69% for predicting no change", "least_change_taken_as_resolved": "17%"}}}, "atoms_in_the_cell": {"Ge": 3, "In": 26, "O": 57, "Zn": 12}, "density_g_per_cm3": 6.513, "youngs_modulus_gpa": 112.978, "mean_coordination": 5.146, "mean_bond_length_angstrom": 2.095, "formation_energy_ev_per_atom": -1.734, "static_dielectric_constant": 14.094, "refractive_index": 2.201, "bulk_modulus_gpa": 112.621, "shear_modulus_gpa": 42.383, "electronic_dielectric_constant": 4.484, "hse06_gap_between_levels_at_gamma_ev": 2.045, "failures": [], "structure_from_the_learned_potential": {"cubic_cell_side_angstrom": 10.79, "positions_angstrom": {"Ge": [[3.288, 4.003, 5.93], [2.189, 10.082, 7.198], [9.234, 7.413, 0.334]], "In": [[10.156, 5.381, 3.448], [5.548, 4.55, 10.752], [2.894, 0.894, 4.133], [5.683, 6.142, 5.755], [2.308, 10.107, 0.968], [5.16, 1.022, 1.357], [2.928, 5.167, 8.803], [8.071, 3.782, 5.113], [1.009, 2.183, 6.692], [7.981, 2.732, 1.518], [0.072, 5.769, 6.948], [1.515, 8.347, 3.966], [2.198, 2.787, 1.587], [4.839, 8.32, 9.137], [5.571, 9.328, 6.189], [9.794, 9.2, 8.277], [5.113, 3.82, 3.06], [3.445, 6.612, 0.895], [6.986, 0.533, 9.291], [0.132, 4.623, 0.025], [7.867, 6.34, 8.344], [6.015, 3.62, 7.929], [6.709, 8.735, 1.008], [8.895, 8.301, 5.114], [7.062, 0.393, 3.818], [10.58, 1.195, 10.047]], "O": [[4.764, 0.165, 4.921], [7.09, 4.644, 9.395], [8.738, 8.66, 1.487], [7.346, 1.822, 5.427], [9.75, 5.98, 1.186], [1.814, 5.849, 10.466], [4.781, 3.108, 6.348], [9.932, 4.579, 5.57], [10.35, 7.891, 9.889], [5.557, 7.274, 1.969], [0.862, 6.397, 4.581], [7.687, 7.333, 10.252], [1.925, 4.075, 7.215], [1.752, 8.654, 5.991], [6.021, 0.056, 7.529], [9.317, 7.392, 7.069], [6.18, 7.603, 7.517], [1.614, 0.254, 5.738], [0.993, 4.433, 2.237], [4.563, 6.33, 9.857], [8.921, 10.623, 9.551], [9.069, 3.585, 3.179], [2.851, 9.79, 2.983], [3.016, 8.49, 10.6], [1.179, 1.351, 2.78], [3.915, 4.517, 1.369], [1.408, 2.802, 10.401], [10.292, 1.989, 8.129], [0.351, 10.465, 0.571], [3.843, 2.138, 2.698], [8.802, 0.851, 2.582], [6.491, 1.927, 0.032], [8.553, 6.698, 3.827], [6.385, 2.112, 2.79], [9.291, 10.091, 6.468], [10.152, 1.766, 5.352], [7.177, 5.0, 6.753], [9.856, 5.123, 8.813], [4.591, 7.79, 5.06], [7.591, 2.248, 8.111], [3.742, 4.857, 4.408], [2.754, 7.186, 2.715], [3.374, 0.957, 0.293], [2.321, 2.753, 5.1], [10.411, 9.279, 3.808], [6.767, 4.546, 1.609], [1.698, 6.701, 7.897], [2.558, 0.997, 7.867], [5.792, 10.086, 2.35], [5.829, 9.756, 10.243], [1.048, 9.63, 8.482], [7.14, 9.31, 4.757], [6.451, 4.926, 4.234], [3.718, 9.1, 7.536], [3.978, 5.562, 6.877], [9.488, 2.919, 0.05], [4.285, 3.528, 9.255]], "Zn": [[5.532, 1.37, 6.207], [4.533, 8.548, 3.216], [2.214, 5.432, 3.419], [10.601, 10.691, 5.106], [7.055, 6.147, 2.735], [8.766, 1.246, 6.781], [3.024, 7.333, 6.507], [3.057, 1.944, 9.422], [10.32, 2.081, 3.421], [1.466, 7.817, 9.508], [8.907, 3.427, 8.938], [9.896, 10.171, 2.026]]}}, "structure_relaxed_by_dft": {"cubic_cell_side_angstrom": 10.77, "positions_angstrom": {"Ge": [[3.28, 4.01, 5.918], [2.192, 10.074, 7.17], [9.221, 7.404, 0.341]], "In": [[10.125, 5.379, 3.449], [5.547, 4.514, 10.725], [2.869, 0.886, 4.13], [5.694, 6.133, 5.743], [2.307, 10.079, 0.968], [5.149, 1.018, 1.356], [2.926, 5.155, 8.791], [8.065, 3.749, 5.114], [0.987, 2.2, 6.659], [7.97, 2.732, 1.518], [0.092, 5.761, 6.928], [1.507, 8.333, 3.961], [2.206, 2.779, 1.572], [4.838, 8.304, 9.129], [5.551, 9.299, 6.189], [9.782, 9.188, 8.259], [5.099, 3.804, 3.065], [3.463, 6.595, 0.9], [6.966, 0.542, 9.276], [0.137, 4.614, 0.026], [7.873, 6.324, 8.329], [6.017, 3.615, 7.899], [6.688, 8.712, 1.011], [8.872, 8.284, 5.115], [7.053, 0.389, 3.817], [10.573, 1.187, 10.023]], "O": [[4.718, 0.127, 4.924], [7.092, 4.637, 9.373], [8.715, 8.648, 1.499], [7.3, 1.807, 5.418], [9.765, 5.986, 1.207], [1.822, 5.834, 10.461], [4.771, 3.105, 6.325], [9.922, 4.557, 5.569], [10.34, 7.885, 9.874], [5.513, 7.257, 1.962], [0.849, 6.389, 4.6], [7.668, 7.318, 10.24], [1.907, 4.085, 7.195], [1.77, 8.649, 5.973], [6.005, 0.054, 7.52], [9.315, 7.377, 7.06], [6.195, 7.593, 7.507], [1.568, 0.269, 5.719], [0.975, 4.397, 2.245], [4.569, 6.308, 9.837], [8.9, 10.607, 9.526], [9.044, 3.59, 3.169], [2.85, 9.773, 2.981], [3.033, 8.478, 10.584], [1.176, 1.342, 2.764], [3.903, 4.487, 1.367], [1.414, 2.793, 10.367], [10.286, 1.971, 8.111], [0.354, 10.441, 0.567], [3.835, 2.122, 2.709], [8.784, 0.854, 2.581], [6.469, 1.948, 0.026], [8.513, 6.682, 3.841], [6.379, 2.106, 2.787], [9.272, 10.071, 6.445], [10.099, 1.788, 5.329], [7.184, 4.99, 6.739], [9.862, 5.114, 8.803], [4.579, 7.762, 5.049], [7.581, 2.24, 8.091], [3.733, 4.865, 4.394], [2.686, 7.171, 2.679], [3.358, 0.963, 0.298], [2.321, 2.752, 5.083], [10.382, 9.247, 3.796], [6.761, 4.546, 1.6], [1.708, 6.699, 7.891], [2.606, 1.01, 7.806], [5.791, 10.066, 2.35], [5.821, 9.754, 10.233], [1.048, 9.655, 8.473], [7.115, 9.287, 4.751], [6.435, 4.897, 4.235], [3.716, 9.074, 7.532], [3.998, 5.544, 6.875], [9.478, 2.909, 0.052], [4.285, 3.514, 9.226]], "Zn": [[5.476, 1.354, 6.193], [4.528, 8.558, 3.225], [2.198, 5.418, 3.408], [10.547, 10.694, 5.06], [7.025, 6.132, 2.738], [8.731, 1.229, 6.769], [3.029, 7.312, 6.495], [3.058, 1.926, 9.39], [10.309, 2.096, 3.397], [1.475, 7.814, 9.497], [8.898, 3.418, 8.912], [9.881, 10.157, 2.019]]}}, "run_times": ["r²SCAN response to a field in our DFT code, 4 runs (98 to 101 atoms): 28 to 34 s each on one H100."]}